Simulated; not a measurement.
{"material": "amorphous Sn₆₃Zn₃₂Zr₅ oxide", "family": "amorphous oxide semiconductors", "design": {"base": "Sn", "second": "Zn", "second_percent": 32, "third": "Zr", "third_percent": 5, "fourth": null, "fourth_percent": 0}, "nominal_atomic_percent": {"O": 62.69, "Sn": 23.51, "Zn": 11.94, "Zr": 1.87}, "method": "The learned potential PET-MAD-S 1.6 cooled 6 melts of about 100 atoms (starting temperature 3200 to 4000 K) at 70 to 240 K/ps, with its pressure corrected to DFT's, to 45% of their starting temperature, and then to 300 K in a few ps. r²SCAN+rVV10 then relaxed each glass's atoms and volume at 0 K. Springs kept the hot anions from pairing. So fast a quench leaves more disorder than a real glass has, and the composition may really crystallise or unmix. VASP then calculated the cells in r²SCAN+rVV10 at one k-point, without spin. A cell counts as relaxed if no force is over 0.15 eV/Å. A learned potential proposes how the ions follow a strain or a field, and directions in which it slides are pinned. That can leave one cell's modulus a fifth too high. The moduli are Voigt's averages, an upper bound. Neighbours are counted within 1.32 times the cation's usual distance to its three nearest anions, and their means are over the cations. The mean bond length averages each kind of bond's median. The formation energy is from the elements' crystals and molecules, whose runs had their own cutoff and k-meshes, with no correction. The electrons' responses are plain r²SCAN's. ε∞ is from our DFT code, by perturbation theory on a 3×3×3 mesh, with the cells as VASP had relaxed them. The ions' part of κ is VASP's, with Born charges from a finite field at one k-point. The spectrum is VASP's, of independent electrons on a 3×3×3 mesh, with the empty bands raised by HSE06's shift. Tauc's line is fitted where α is 30,000 to 200,000 per cm, and no gap is given where it ends well below the cells' lowest transitions. The index is at 633 nm, from our DFT code's ε∞, with that spectrum's dispersion.", "check_against_measurements": {"summary": "Against measurements on dense films and bulk glasses of oxides and oxynitrides, this method's mean error, and its root-mean-square error in a change, were: density 1% low and 5% (45 cases); Young's modulus 18% low and 21% (29 cases); index 1% high and 3% (34 cases); dielectric constant κ 3% low and 37% (76 cases); Tauc gap 13% low and 23% (31 cases, and 1 with no value). Over amorphous materials of all sorts, they were 1% high and 2% for 50 bond lengths, and 1% high and 13% for 53 coordination numbers. No formation energy or thermal conductivity was compared. Those cases had ε∞ from VASP's finite field at one k-point, so the index and κ with our DFT code's ε∞ haven't been compared with measurements.", "properties": {"density": {"bar": "met", "least_change_taken_as_resolved": "12%"}, "Young's modulus": {"bar": "missed, with an error in a change of 21% (23% among films), against a bar of 11% and 64% for predicting no change", "least_change_taken_as_resolved": "26%"}, "refractive index": {"bar": "missed, with an error in a change of 4.1% among films, against a bar of 3.5% and 19% for predicting no change", "least_change_taken_as_resolved": "7%"}, "dielectric constant κ": {"bar": "missed, with an error in a change of 37% (45% among films), against a bar of 15% and 90% for predicting no change", "least_change_taken_as_resolved": "57%"}, "mean bond length": {"bar": "missed, with an error in a change of 2.7% among films, against a bar of 2% and 22% for predicting no change", "least_change_taken_as_resolved": "4%"}, "mean coordination number": {"bar": "missed, with an error in a change of 13% (15% among films), against a bar of 10% and 69% for predicting no change", "least_change_taken_as_resolved": "17%"}}}, "density_g_per_cm3": {"mean": 6.169, "standard_error": 0.028, "cells": 6}, "youngs_modulus_gpa": {"mean": 110.919, "standard_error": 5.187, "cells": 6}, "refractive_index": {"mean": 2.113, "standard_error": 0.005, "cells": 4}, "static_dielectric_constant": {"mean": 14.338, "standard_error": 0.46, "cells": 4}, "mean_coordination": {"mean": 5.369, "standard_error": 0.025, "cells": 6}, "mean_bond_length_angstrom": {"mean": 2.048, "standard_error": 0.003, "cells": 6}, "formation_energy_ev_per_atom": {"mean": -1.801, "standard_error": 0.014, "cells": 6}, "reuss_lower_bound_on_youngs_modulus_gpa": 95.549, "neighbours": {"O": {"Sn": {"number": 2.135, "median_distance_angstrom": 2.057}, "Zn": {"number": 0.865, "median_distance_angstrom": 2.003}, "Zr": {"number": 0.196, "median_distance_angstrom": 2.154}}, "Sn": {"O": {"number": 5.683, "median_distance_angstrom": 2.057}}, "Zn": {"O": {"number": 4.542, "median_distance_angstrom": 2.003}}, "Zr": {"O": {"number": 6.727, "median_distance_angstrom": 2.154}}}, "notes_on_the_results": {"remarks": ["1 of the 6 melts showed Bragg peaks at first, and ended amorphous only when cooled again, faster.", "HSE06's highest filled and lowest empty levels at Γ, which may be a defect's, lie 2.32, 2.38, 2.44, 2.67 eV apart in the cells. It puts the six levels on each side of the gap 1.18 eV further apart, on average, than r²SCAN does.", "No Tauc gap is given, since the fitted line ends below the cells' lowest transitions.", "The cells' own indices are 2.108, 2.126, 2.104, 2.113, and those cells' mean density is 6.210 g/cm³."]}, "run_times": ["r²SCAN response to a field in our DFT code, 4 runs (99 to 102 atoms): 28 to 36 s each on one H100."]}